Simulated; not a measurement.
{"formula": "Ba2CaBi2", "space_group": "Cmc2_1", "property": "Raman spectrum", "method": {"name": "harmonic modes at Γ, from force constants by displacements in r²SCAN+rVV10, and Born charges and Raman tensors by perturbation theory in r²SCAN, with Placzek's formula for a powder's areas at 532 nm and 300 K, off resonance", "program": "The DFT code, with our own scripts for the modes, their symmetries and their areas", "known_error": "In our tests on 40 insulators, half of 110 measured Raman lines were met within 1.4%, and nine in ten within 7%; the line of largest area was the one that is measured strongest in 8 of 10 crystals (whose spectra we took from memory), and no efficiency was set against a measured one."}, "notes": ["Strongest means of largest area. Widths aren't calculated, and a narrow line may stand taller.", "Only a few kinds of bond are examined in naming a mode's motion, so it may also stretch others.", "The vibrations are calculated without spin–orbit coupling, which can shift them with such heavy atoms.", "Stability away from Γ wasn't calculated.", "The remaining notes are on the crystal's structure and ground state.", "Without spin–orbit coupling, the gap in r²SCAN+rVV10 of a compound of Pb, Bi or Po can be far wider than the real one, as it is in PbTe and Bi₂Te₃.", "With spin–orbit coupling a gap in r²SCAN+rVV10 is usually too narrow, so it needn't be nearer the real one than the gap without."], "caution": "Some of these results are doubtful; see the notes after them.", "structure": {"cell": {"a": 5.169, "b": 19.292, "c": 8.694}, "sites": [["Ba", "4a", 0, 0.0361, 0], ["Ba", "4a", 0, 0.2018, 0.3338], ["Ca", "4a", 0, 0.404, 0.1521], ["Bi", "4a", 0, 0.1762, 0.7428], ["Bi", "4a", 0, 0.438, 0.7903]], "relaxed_in": "r²SCAN+rVV10", "starting_structure": "a calculated one from the Alexandria database"}, "values": {"lines_allowed_by_symmetry": 27, "strongest_line_cm-1": 78, "strongest_line_percent_of_area": 16, "strongest_line_efficiency_1e-9_per_cm_per_sr": 890, "total_efficiency_1e-9_per_cm_per_sr": 5700, "lines": [{"frequency_cm-1": 38, "symmetry": "A1", "area_percent_of_strongest": null, "kinetic_energy_and_motion": "Bi 73%, Ba 25%"}, {"frequency_cm-1": 46, "symmetry": "B2", "area_percent_of_strongest": null, "kinetic_energy_and_motion": "Bi 70%, Ba 28%"}, {"frequency_cm-1": 47, "symmetry": "A2", "area_percent_of_strongest": null, "kinetic_energy_and_motion": "Bi 58%, Ba 38%"}, {"frequency_cm-1": 50, "symmetry": "B1", "area_percent_of_strongest": null, "kinetic_energy_and_motion": "Bi 53%, Ba 46%"}, {"frequency_cm-1": 53, "symmetry": "A1", "area_percent_of_strongest": 88, "kinetic_energy_and_motion": "Bi 72%, Ba 26%"}, {"frequency_cm-1": 56, "symmetry": "A1", "area_percent_of_strongest": 43, "kinetic_energy_and_motion": "Ba 82%, Bi 16%"}, {"frequency_cm-1": 60, "symmetry": "A2", "area_percent_of_strongest": 8, "kinetic_energy_and_motion": "Bi 96%"}, {"frequency_cm-1": 62, "symmetry": "B2", "area_percent_of_strongest": 18, "kinetic_energy_and_motion": "Ba 64%, Bi 34%"}, {"frequency_cm-1": 66, "symmetry": "B2", "area_percent_of_strongest": "<1", "kinetic_energy_and_motion": "Bi 89%"}, {"frequency_cm-1": 67, "symmetry": "A2", "area_percent_of_strongest": 52, "kinetic_energy_and_motion": "Ba 87%"}, {"frequency_cm-1": 70, "symmetry": "A1", "area_percent_of_strongest": 55, "kinetic_energy_and_motion": "Bi 84%"}, {"frequency_cm-1": 72, "symmetry": "B1", "area_percent_of_strongest": 27, "kinetic_energy_and_motion": "Ba 51%, Bi 45%"}, {"frequency_cm-1": 72, "symmetry": "A2", "area_percent_of_strongest": 10, "kinetic_energy_and_motion": "Ba 73%, Bi 26%"}, {"frequency_cm-1": 78, "symmetry": "B2", "area_percent_of_strongest": 43, "kinetic_energy_and_motion": "Bi 66%, Ba 31%"}, {"frequency_cm-1": 78, "symmetry": "A1", "area_percent_of_strongest": 100, "kinetic_energy_and_motion": "Ba 72%, Bi 26%"}, {"frequency_cm-1": 85, "symmetry": "B1", "area_percent_of_strongest": 7, "kinetic_energy_and_motion": "Ba 64%, Bi 36%"}, {"frequency_cm-1": 86, "symmetry": "A1", "area_percent_of_strongest": 48, "kinetic_energy_and_motion": "Ba 79%, Bi 21%"}, {"frequency_cm-1": 86, "symmetry": "B2", "area_percent_of_strongest": 22, "kinetic_energy_and_motion": "Ba 63%, Bi 37%"}, {"frequency_cm-1": 88, "symmetry": "A1", "area_percent_of_strongest": 49, "kinetic_energy_and_motion": "Ba 61%, Bi 36%"}, {"frequency_cm-1": 92, "symmetry": "B2", "area_percent_of_strongest": 12, "kinetic_energy_and_motion": "Ba 62%, Bi 31%"}, {"frequency_cm-1": 96, "symmetry": "B2", "area_percent_of_strongest": "<1", "kinetic_energy_and_motion": "Ba 89%"}, {"frequency_cm-1": 146, "symmetry": "A1", "area_percent_of_strongest": 32, "kinetic_energy_and_motion": "Ca 88%; stretches Ca–Bi"}, {"frequency_cm-1": 154, "symmetry": "B2", "area_percent_of_strongest": 13, "kinetic_energy_and_motion": "Ca 82%, Ba 15%; stretches Ca–Bi"}, {"frequency_cm-1": 180, "symmetry": "B2", "area_percent_of_strongest": 7, "kinetic_energy_and_motion": "Ca 93%; stretches Ca–Bi"}, {"frequency_cm-1": 182, "symmetry": "A1", "area_percent_of_strongest": 9, "kinetic_energy_and_motion": "Ca 91%; stretches Ca–Bi"}, {"frequency_cm-1": 196, "symmetry": "A2", "area_percent_of_strongest": "<1", "kinetic_energy_and_motion": "Ca 91%; stretches Ca–Bi"}, {"frequency_cm-1": 196, "symmetry": "B1", "area_percent_of_strongest": "<1", "kinetic_energy_and_motion": "Ca 90%; stretches Ca–Bi"}], "optical_modes_by_where_symmetry_allows_them": {"Raman": "5A2", "Raman and infrared": "9A1 + 4B1 + 9B2"}, "mean_electronic_permittivity": 8.47}, "ground_state": {"method": "r²SCAN+rVV10", "program": "dft", "energy_above_hull_meV_per_atom": 1, "magnetic_order": "none"}, "notes_on_the_results": {"notes": ["Its lines under 50 cm⁻¹ aren't counted among the strongest, in the shares or in the efficiencies. They lie close to the laser's own line, and their areas go nearly as the inverse square of an unsure frequency. As calculated, and in percent of the strongest line above 50 cm⁻¹, those areas are 8 at 38, 6 at 46, 19 at 47 and 11 at 50 cm⁻¹.", "The line at 53 cm⁻¹ is 88% as strong as the strongest, so a small error could make them change places.", "A spectrum might not resolve the strongest and the line at 77.7 cm⁻¹. As one line, they would have an efficiency of 1273 × 10⁻⁹ per cm and steradian, but only vibrations that symmetry makes equal count as one line here.", "In the vibration at 78 cm⁻¹, with the largest move of an atom taken as 0.1 Å, the first-order changes of length include 0.00 to +0.02 Å for Ca–Bi (3.11 to 3.28 Å long, and changing most at 3.11) and −0.08 to +0.11 Å for Ba–Bi (3.51 to 3.75 Å long, and changing most at 3.59).", "For the three strongest lines above 50 cm⁻¹, the sites with at least 15% of the kinetic energy are: Ba1 (50%), Ba2 (22%) and Bi1 (16%) in the A1 line at 78 cm⁻¹; Bi1 (50%), Bi2 (22%) and Ba1 (20%) in the A1 line at 53 cm⁻¹; Bi2 (65%) and Bi1 (20%) in the A1 line at 70 cm⁻¹. An element's sites are numbered in the structure's order.", "With a least direct gap of only 1.21 eV in r²SCAN+rVV10, the Raman strengths are rough, and in our test a gap of 1.2 eV gave ZnO the wrong strongest line. They grow fast as a gap narrows, so any error in the gap shows in them, and a laser of 2.33 eV that is near the real gap, or above it, gives other strengths, by resonance.", "Polar modes are given at their transverse frequencies, with only the Raman area that is scattered within about 15 cm⁻¹ of those. Their longitudinal and oblique waves scatter at other frequencies, up to 203 cm⁻¹, and are left out of the lines, the total and the shares."]}, "run_times": {"this_property": ["r²SCAN+rVV10 finite-difference Γ-point phonons with their ground state (10 atoms, 48 k-points): 84 s on 16 vCPUs (AMD EPYC).", "r²SCAN DFPT permittivity and Born charges with their ground state (10 atoms, 48 k-points, 324-point k-mesh for the density and further k-points of its own for the field's response): 1.9 min on 16 vCPUs (AMD EPYC).", "r²SCAN DFPT Raman tensors and χ⁽²⁾ with their ground state (10 atoms, 75 k-points, 847-point k-mesh for the density and further k-points of its own for the field's response): 19 min on 16 vCPUs (Intel Xeon).", "Together these used 5.9 vCPU-hours."]}}